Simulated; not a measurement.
{"formula": "Sr(NH2)2", "space_group": "I4_1/amd", "property": "orbital make-up of the electronic states", "method": {"name": "r²SCAN, with Löwdin's projections of the states", "program": "our DFT code", "known_error": "In our tests on 61 crystals, our DFT code and VASP agreed within 0.05 eV on a centre and 1 point on a share nine times in ten, but another choice of orbitals often changes a share by 10 to 60% of itself, and typically moves a centre by 0.1 eV, or by 0.3 for an early metal's d and 0.7 for a metal's p."}, "notes": ["Our DFT code projects the states on free atoms' orbitals, made orthogonal by Löwdin's method, and our own script averages over energy, so counts and shares are approximate.", "A shell's centre is the mean energy of the middle 80% of its filled states, over all its element's atoms, and its marks are the means around their 10% and 90% points. Its count includes its share of the bonds, so a formally empty shell has one too.", "What a shell has below the lowest energy that is counted, as in the 2s bands of N, O and F, is left out, so its count can be short.", "Energies are from the valence-band top, and states are counted down to −12 eV. A shell may have gaps between its marks, so its centre is a mean and needn't be a level. Weight in a distant band can pull a mark far out, and the centre too.", "The shares of the highest filled and the lowest empty state are means over any states that are degenerate with them. Those within 0.3 eV can differ, since a flatter band nearby can outweigh that state.", "The empty d shell of Sr is projected on for the shares, and not for the counts.", "The d shell of Sr is wide enough to take in part of the neighbours' states, so its weight in the filled states can be too high.", "The remaining notes are on the crystal's structure and ground state.", "The gap in r²SCAN is typically 20 to 30% too narrow, by our tests."], "caution": "Some of these results are doubtful; see the notes after them.", "structure": {"origin_choice": 2, "cell": {"a": 5.454, "c": 11.074}, "sites": [["Sr", "4a", 0, 0.75, 0.125], ["N", "8e", 0, 0.25, 0.1113], ["H", "16h", 0, 0.1028, 0.5815]], "relaxed_in": "r²SCAN", "starting_structure": "a measured one, of the deuterated compound, from the Crystallography Open Database"}, "values": {"filled_shells": {"N 2p": {"electrons_per_atom": 4.5, "centre_eV": -2.6, "lower_mark_eV": -6.1, "upper_mark_eV": -0.4}, "H 1s": {"electrons_per_atom": 0.4, "centre_eV": -5.78, "lower_mark_eV": -6.4, "upper_mark_eV": -3.2}}, "shares_within_0.3_eV_of_the_valence_band_top_percent": {"N 2p": 93, "Sr 4d": 4, "the rest": 4}, "shares_within_0.3_eV_of_the_conduction_band_bottom_percent": {"H 1s": 20, "N 2p": 7, "Sr 4d": 1, "the rest": 72}, "shares_of_the_highest_filled_state_percent": {"N 2p": 96, "Sr 4d": 1, "the rest": 3}, "shares_of_the_lowest_empty_state_percent": {"H 1s": 20, "N 2p": 4, "the rest": 76}}, "ground_state": {"method": "r²SCAN", "program": "our DFT code", "energy_above_hull_meV_per_atom": 0, "magnetic_order": "none"}, "notes_on_the_results": {"notes": ["The rest of the states lies in shells that aren't named, such as most elements' outer s, or in no orbital, as between the atoms. At the conduction-band bottom it is so large that the named shells are a poor description. Most metals' empty p shells aren't projected on, so their neighbours' counts and shares take in part of that weight."]}, "run_times": {"this_property": ["Our DFT code, r²SCAN single point with density of states, 2 runs (14 atoms, 5×5×5 k-mesh, 12×12×12 k-mesh for the density of states): 8 to 9 s each on 16 vCPUs (AMD EPYC).", "Of these, the runs added for the analysis of the shells (methods run: r²SCAN) used 2.1 vCPU-minutes.", "Of these, the runs added for the analysis of the band edges (methods run: r²SCAN) used 2.4 vCPU-minutes.", "A calculation may also rest on runs that weren't added for it."]}}